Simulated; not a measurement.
{"formula": "Er2Ru3Si5", "space_group": "Ibam", "property": "optical response and colour of a metal", "method": {"name": "r²SCAN", "program": "our DFT code", "known_error": "In our tests on 21 metals, its reflectance near 633 nm missed the measured one by 4 percentage points in the median, but by 19 to 28 in copper, TiN and AuAl₂, and in an earlier test by 38 in VN."}, "notes": ["The spectrum is that of independent particles, without local fields or spin–orbit coupling. The free electrons' damping isn't calculated, but taken as 0.1 eV. The transitions between bands are smeared by 0.1 eV, and their lifetimes, which would smooth peaks and dips, are left out.", "A reflectance is a flat surface's at normal incidence, and the colour is that of its mirror reflection in daylight. They and ε are means over polarisations. The film is free-standing and has that mean ε, and the sunlight is AM1.5G. The sphere is far smaller than the wavelength, and a value for a range is a mean over photon energy.", "The 4f electrons of Er are held in the core, so every transition from or to them is missing.", "The lowest plasmon is taken as the first energy at which ε₁ rises through zero with an ε₂ under 2, or under 5 if that zero is sharp. The strongest peak of energy loss can lie far higher. Over 8 eV ε₁ often grazes zero, so the plasmon can be many eV wide, and another zero could have counted. Its energy hasn't been tested against measurement.", "The remaining notes are on the crystal's structure and ground state.", "Er is calculated as trivalent, with its 4f electrons held in the core, so their moment and levels are left out. Its PAW file is pslibrary's, regenerated with an added f projector that was set by agreement with VASP."], "structure": {"cell": {"a": 9.54, "b": 12.08, "c": 5.543}, "sites": [["Er", "8j", 0.2319, 0.364, 0], ["Ru", "4a", 0, 0, 0.25], ["Ru", "8j", 0.0928, 0.6463, 0], ["Si", "4b", 0.5, 0, 0.25], ["Si", "8g", 0, 0.2076, 0.25], ["Si", "8j", 0.169, 0.0957, 0]], "relaxed_in": "r²SCAN", "starting_structure": "a calculated one from the Materials Project"}, "values": {"unscreened_plasma_energy_of_free_electrons_eV": 1.67, "least_unscreened_plasma_energy_over_polarisations_eV": 1.06, "polarisation_of_plasmon_and_onset": "along c", "lowest_plasmon_eV": 19.45, "interband_onset_eV": null, "reflectance_percent": {"450 nm": 44, "550 nm": 43, "633 nm": 44, "650 nm": 45}, "permittivity_at_633_nm": {"ε1": 8.4, "ε2": 15}, "interband_ε2": {"0.5 eV": 32, "0.75 eV": 28, "1 eV": 26, "1.25 eV": 19, "1.5 eV": 16, "2 eV": 15, "3 eV": 13, "5 eV": 13}, "colour_CIELAB": {"L*": 72, "a*": 1, "b*": 0, "C*": 1}, "sunlight_absorbed_by_an_opaque_piece_percent": 53, "daylight_through_a_10_nm_film_percent": 28, "width_of_hyperbolic_range_eV": 0.0, "absorption_of_a_small_sphere_in_water_um2_per_um3": {"400 to 700 nm": 11, "700 to 1350 nm": 4.8}, "mean_interband_ε2_from_800_to_2500_nm": 23}, "ground_state": {"method": "r²SCAN", "program": "our DFT code", "energy_above_hull_meV_per_atom": 0, "magnetic_order_without_4f_moments": "none"}, "notes_on_the_results": {"notes": ["The free electrons' plasma energy is 1.67 eV (1.6 along a, 1.1 along b and 2.2 along c). The plasmon is given for light polarised along c, where the crystal conducts best. That polarisation's ε₁ first rises through zero at 0.45 eV, but with an ε₂ of 39 that is too damped to count as a plasmon. The lowest zero that is sharp, or has little loss, is the plasmon at 19.45 eV.", "For light polarised along c, the ε₂ of the transitions between bands is already over 1 at 0.3 eV, the lowest energy that is looked at, so no onset is given. A clear window, in which it stays under 1 just above the plasmon, is looked for only where the plasmon lies under 5 eV.", "At 633 nm, depending on the polarisation, it reflects 42% along a, 47% along b and 43% along c, a contrast of 6 points by the unrounded values.", "The absorption of a small sphere of it in water has no strong, clear peak between 0.5 and 5 eV, but rises to 38 μm² per μm³ by 5 eV. The sphere's plasmon needs ε₁ near −3.5 and a small ε₂.", "From 5.05 eV to 6.85 eV, ε₁ is negative for one polarisation and positive for another, and that is the widest of several such stretches. But to count as hyperbolic it has to be larger in size than ε₂ in both, and no such range is 0.05 eV wide. Within that stretch it comes nearest at 6.38 eV, where ε is 0.49 + 9.3i along a, −0.98 + 9.2i along b and 1.0 + 9.8i along c."]}, "run_times": {"this_property": ["Our DFT code, r²SCAN single point with independent-particle optics (20 atoms, 192 k-points, 146 empty bands): 20 min on 16 vCPUs (AMD EPYC)."]}}